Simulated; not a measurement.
{"material": "amorphous SiO₂/largely crystalline HfO₂ with an oxide layer of 75% Ba and 25% Nb", "family": "dipole layers between amorphous silica and largely crystalline hafnia", "design": {"dopant": "Nb", "codopant": "Ba", "share": 75}, "added_cations_1e14_per_cm2": {"Ba": 5.44, "Nb": 1.81}, "method": "Learned potentials made this structure. NEP89 quenched the two films, and PET-MAD relaxed them, and then, with every mass set to 25 u, melted the middle of the stack at 5000 K, held it at 3200 K for 4.5 ps, cooled it to 1400 K in 9 ps and then to 100 K, and relaxed it. r²SCAN at 500 eV (PAW, Γ point, dipole correction) then relaxed it for up to 12 steps, towards 0.12 eV/Å. Atoms tagged 0 stayed where the potentials put them, and those tagged 2 moved as one body. The undoped stacks' and crystalline oxides' values were calculated beforehand in the DFT code, with the same PAW files. A threshold shift is the vacuum step of a blank, which is the same stack with a layer of HfO₂, less this stack's.", "check_against_measurements": "This method missed its check: for six elements, differences between mean shifts were 0.32 V off, where 0.25 was allowed and predicting no change gives 0.44. That supports a large change's direction, and not its size. The other quantities are unchecked. No measured shift was compared for Ba. No measured shift was compared for Nb.", "limits": "There is no silicon channel, gate metal or fixed charge, and the layer was put at the interface by hand. The potentials have no explicit long-range electrostatics. PET-MAD's energies favour large dipoles more than r²SCAN's do, so it probably exaggerates differences between layers. The slab's free faces can set its gap. The melt's height is fixed by an assumed volume for each oxide, which the added thickness mostly repeats.", "note": "This is one small glass. Its step scatters from glass to glass by 0.6 to 1.2 V, depending on the layer, so only the mean of many is a prediction. A state's shares are as the DFT code divides it among the atoms, and another division would give other shares.", "zero_of_the_shifts": "The blank only adds HfO₂ to HfO₂, which should shift nothing, yet its vacuum step lies 0.26 ± 0.05 V from that of the stack with no layer, for an unknown cause. So the zero of these shifts is unsure by about that much, and those from the blank were mostly more negative than the measured ones.", "threshold_shift_of_all_cells_V": {"mean": -1.18, "standard_error": 0.075, "cells": 127, "mean_from_the_stack_with_no_layer": -0.92}, "r2SCAN": {"vacuum_step_hafnia_less_silica_eV": -0.222, "slab_gap_eV": 4.103, "highest_filled_state_shares": {"Si": 0.0, "O": 0.92, "Hf": 0.04, "Ba": 0.04, "Nb": 0.0}, "lowest_empty_state_shares": {"Si": 0.2, "O": 0.66, "Hf": 0.0, "Ba": 0.14, "Nb": 0.0}, "threshold_shift_V": -1.695, "largest_force_left_eV_per_angstrom": 0.108, "dopants": {"Ba": {"effective_coordination_number": 5.54, "oxygen_bond_angstrom": 2.714, "share_of_its_oxygens_on_Si": 0.42, "share_of_its_oxygens_on_Hf": 0.42}, "Nb": {"effective_coordination_number": 3.84, "oxygen_bond_angstrom": 1.87, "share_of_its_oxygens_on_Si": 0.22, "share_of_its_oxygens_on_Hf": 0.33}}, "Si_O_Si_bridges": 45, "oxygens_on_one_Si": 6, "O_O_bonds": 0}, "structure_from_the_learned_potentials": {"cell_angstrom": [10.5, 10.5, 30.0], "elements": "Si Si O O Si O Si O O O O O Si O O O Si O O O O Si O O Si O O O O O Si O O O O O O Si O O Si O O O Si O O O O O O Si O Si O O O Si O Si Si O Si Si Si Si Si O Si O Si O O O O Hf O Hf O O Hf O O Hf Hf Hf O Hf Hf O Hf O O O O O O O O Hf Hf O O O Hf Hf O Hf O O O O O Hf O O Hf Hf O O O Hf O O O O O Hf O O O Hf Hf O O O O Hf Hf Hf O O O O Ba Ba Ba O O O O O O O O Nb O Ba Ba Ba O O Nb", "tags": "1110110010101001010011110011100110001110111001110010000001111010000001102221222211111211211112222121222122122211211222111121112111222122112121211111111111111111111", "positions_angstrom": [[0.023, 7.531, 11.669], [9.323, 3.705, 11.903], [9.688, 7.457, 10.237], [8.092, 8.083, 7.928], [0.02, 2.331, 9.178], [9.715, 7.174, 13.021], [3.524, 4.917, 7.953], [3.116, 3.634, 7.009], [1.401, 6.619, 11.409], [4.098, 6.416, 5.461], [4.118, 3.112, 11.525], [0.769, 2.7, 6.032], [1.826, 8.969, 13.343], [2.774, 8.664, 6.431], [2.64, 6.227, 7.594], [7.771, 1.591, 9.764], [5.498, 5.743, 6.094], [10.152, 0.787, 9.705], [1.29, 6.825, 5.506], [4.812, 10.078, 6.025], [3.196, 8.233, 10.252], [4.434, 4.585, 10.806], [4.64, 7.489, 16.975], [5.561, 9.295, 10.191], [6.309, 0.128, 6.22], [5.06, 5.32, 7.6], [6.616, 8.882, 12.698], [3.957, 5.907, 11.627], [3.48, 4.554, 9.507], [6.863, 2.955, 7.663], [2.055, 2.389, 6.988], [5.228, 1.992, 9.502], [3.712, 0.464, 10.936], [10.346, 6.828, 7.847], [1.585, 2.335, 8.547], [8.13, 5.674, 8.941], [5.19, 3.824, 17.049], [8.703, 0.458, 10.473], [6.041, 1.277, 11.988], [6.619, 6.899, 6.037], [7.442, 1.534, 12.82], [7.255, 1.227, 14.359], [6.917, 7.108, 10.788], [3.594, 10.123, 8.46], [2.75, 7.057, 6.2], [8.574, 5.106, 11.423], [6.049, 4.686, 10.55], [8.066, 9.496, 10.414], [6.418, 1.572, 5.46], [9.166, 7.465, 5.606], [8.753, 0.806, 12.068], [3.431, 10.082, 6.854], [10.021, 4.987, 6.095], [7.791, 7.989, 6.32], [2.642, 0.963, 6.49], [6.151, 4.342, 5.486], [6.517, 0.387, 7.805], [2.923, 7.193, 11.495], [2.147, 10.444, 13.854], [4.01, 9.609, 9.949], [4.829, 1.688, 11.039], [9.66, 3.036, 8.015], [7.395, 5.623, 10.402], [9.029, 7.041, 8.767], [10.364, 6.546, 6.236], [6.956, 3.012, 6.03], [6.589, 1.735, 8.69], [8.534, 3.008, 5.633], [9.867, 3.431, 6.441], [10.352, 3.562, 13.097], [6.784, 8.717, 11.15], [7.341, 9.453, 5.767], [5.929, 7.466, 24.534], [8.322, 9.215, 22.526], [3.122, 0.466, 24.481], [2.883, 5.549, 20.411], [5.6, 2.216, 22.723], [9.738, 0.462, 23.012], [5.929, 0.467, 24.534], [3.072, 9.217, 22.524], [10.368, 7.474, 18.83], [9.442, 0.464, 20.891], [0.773, 0.547, 17.303], [3.068, 2.186, 20.461], [5.568, 3.95, 19.075], [7.073, 9.215, 24.111], [0.145, 7.54, 16.839], [8.187, 2.252, 20.351], [4.487, 7.466, 23.007], [4.018, 5.494, 18.837], [2.955, 9.403, 20.377], [4.269, 3.962, 20.89], [9.439, 7.469, 20.802], [5.6, 5.715, 22.722], [3.071, 2.217, 22.525], [0.68, 0.463, 24.537], [3.071, 5.719, 22.525], [6.954, 0.498, 20.416], [8.37, 3.967, 24.486], [7.957, 5.776, 20.402], [1.825, 5.713, 24.112], [5.929, 3.967, 24.535], [0.35, 9.215, 22.724], [8.192, 7.023, 15.36], [7.074, 5.715, 24.112], [1.824, 2.214, 24.112], [1.277, 6.085, 19.372], [7.074, 2.215, 24.112], [0.679, 3.964, 24.54], [3.12, 3.966, 24.48], [9.259, 5.694, 18.803], [3.869, 7.488, 20.618], [8.321, 2.217, 22.528], [5.321, 7.468, 18.793], [9.257, 9.256, 18.821], [3.121, 7.466, 24.483], [9.737, 7.464, 23.012], [4.488, 3.967, 23.008], [4.261, 0.461, 20.931], [9.484, 3.994, 20.879], [6.975, 3.965, 20.61], [0.158, 4.174, 19.008], [0.349, 5.714, 22.725], [9.308, 9.524, 15.1], [7.707, 3.499, 15.816], [1.328, 8.878, 19.29], [0.349, 2.214, 22.727], [5.639, 0.546, 18.795], [6.87, 2.322, 18.701], [5.245, 3.341, 14.44], [0.681, 7.464, 24.537], [1.826, 9.213, 24.111], [9.737, 3.964, 23.013], [6.833, 7.501, 20.648], [8.37, 7.466, 24.486], [8.37, 0.464, 24.484], [6.529, 5.783, 18.834], [7.925, 9.19, 20.379], [4.489, 0.467, 23.009], [0.132, 0.284, 19.096], [5.599, 9.217, 22.721], [1.757, 0.684, 20.259], [8.321, 5.718, 22.527], [9.718, 2.24, 18.916], [2.543, 9.464, 16.557], [3.104, 5.296, 16.49], [7.1, 5.31, 13.96], [4.266, 2.166, 18.917], [6.566, 9.132, 18.658], [4.053, 9.577, 18.761], [10.209, 3.16, 10.564], [5.671, 0.841, 16.733], [1.331, 8.031, 14.563], [7.88, 3.072, 12.45], [1.786, 3.729, 20.179], [6.094, 2.629, 15.87], [3.15, 8.127, 12.799], [6.658, 9.268, 15.265], [1.554, 1.728, 12.258], [9.955, 2.236, 15.898], [0.747, 9.01, 12.051], [0.879, 3.998, 17.22], [9.824, 7.832, 15.069]]}, "structure_after_r2SCAN": {"cell_angstrom": [10.5, 10.5, 30.0], "elements": "Si Si O O Si O Si O O O O O Si O O O Si O O O O Si O O Si O O O O O Si O O O O O O Si O O Si O O O Si O O O O O O Si O Si O O O Si O Si Si O Si Si Si Si Si O Si O Si O O O O Hf O Hf O O Hf O O Hf Hf Hf O Hf Hf O Hf O O O O O O O O Hf Hf O O O Hf Hf O Hf O O O O O Hf O O Hf Hf O O O Hf O O O O O Hf O O O Hf Hf O O O O Hf Hf Hf O O O O Ba Ba Ba O O O O O O O O Nb O Ba Ba Ba O O Nb", "tags": "1110110010101001010011110011100110001110111001110010000001111010000001102221222211111211211112222121222122122211211222111121112111222122112121211111111111111111111", "positions_angstrom": [[0.015, 7.665, 11.578], [9.312, 3.918, 11.823], [9.69, 7.561, 10.164], [8.092, 8.083, 7.928], [0.028, 2.388, 9.199], [9.6, 7.437, 12.882], [3.524, 4.917, 7.953], [3.116, 3.634, 7.009], [1.351, 6.671, 11.387], [4.098, 6.416, 5.461], [4.059, 3.103, 11.467], [0.769, 2.7, 6.032], [1.863, 9.092, 13.182], [2.774, 8.664, 6.431], [2.64, 6.227, 7.594], [7.776, 1.621, 9.75], [5.498, 5.743, 6.094], [10.163, 0.881, 9.806], [1.29, 6.825, 5.506], [4.812, 10.078, 6.025], [3.236, 8.218, 10.218], [4.41, 4.588, 10.818], [4.213, 8.488, 16.533], [5.581, 9.37, 10.137], [6.309, 0.128, 6.22], [5.06, 5.32, 7.6], [6.509, 8.842, 12.678], [3.898, 5.903, 11.626], [3.468, 4.572, 9.503], [6.863, 2.955, 7.663], [2.055, 2.389, 6.988], [5.222, 1.996, 9.485], [3.708, 0.462, 10.928], [10.346, 6.828, 7.847], [1.585, 2.335, 8.547], [8.13, 5.674, 8.941], [4.668, 4.787, 16.503], [8.697, 0.547, 10.548], [6.033, 1.359, 11.981], [6.619, 6.899, 6.037], [7.413, 1.8, 12.788], [7.188, 1.747, 14.342], [6.875, 7.184, 10.702], [3.594, 10.123, 8.46], [2.75, 7.057, 6.2], [8.58, 5.324, 11.386], [6.017, 4.744, 10.537], [8.08, 9.573, 10.494], [6.418, 1.572, 5.46], [9.166, 7.465, 5.606], [8.7, 0.956, 12.118], [3.431, 10.082, 6.854], [10.021, 4.987, 6.095], [7.791, 7.989, 6.32], [2.642, 0.963, 6.49], [6.151, 4.342, 5.486], [6.517, 0.387, 7.805], [2.895, 7.196, 11.454], [2.276, 10.569, 13.6], [4.012, 9.624, 9.946], [4.805, 1.696, 11.021], [9.66, 3.036, 8.015], [7.351, 5.686, 10.37], [9.029, 7.041, 8.767], [10.364, 6.546, 6.236], [6.956, 3.012, 6.03], [6.589, 1.735, 8.69], [8.534, 3.008, 5.633], [9.867, 3.431, 6.441], [10.358, 3.82, 13.007], [6.761, 8.784, 11.131], [7.341, 9.453, 5.767], [5.28, 8.475, 24.064], [7.672, 10.224, 22.057], [2.472, 1.474, 24.012], [2.298, 6.535, 19.955], [4.951, 3.225, 22.253], [9.089, 1.471, 22.542], [5.279, 1.475, 24.065], [2.423, 10.225, 22.055], [9.784, 8.463, 18.466], [8.823, 1.45, 20.412], [0.3, 1.49, 16.898], [2.469, 3.196, 19.987], [4.954, 4.944, 18.557], [6.424, 10.224, 23.642], [-0.112, 8.369, 16.562], [7.579, 3.247, 19.861], [3.838, 8.474, 22.538], [3.403, 6.511, 18.344], [2.348, 10.405, 19.959], [3.666, 4.957, 20.408], [8.793, 8.496, 20.36], [4.951, 6.724, 22.252], [2.422, 3.226, 22.055], [0.03, 1.471, 24.068], [2.422, 6.728, 22.056], [6.35, 1.5, 19.955], [7.72, 4.975, 24.016], [7.33, 6.751, 19.931], [1.175, 6.722, 23.643], [5.279, 4.976, 24.066], [-0.3, 10.223, 22.255], [7.955, 7.702, 15.217], [6.425, 6.724, 23.643], [1.175, 3.222, 23.643], [0.62, 7.078, 19.096], [6.424, 3.223, 23.643], [0.03, 4.972, 24.071], [2.47, 4.974, 24.011], [8.646, 6.716, 18.356], [3.263, 8.47, 20.195], [7.672, 3.225, 22.058], [4.725, 8.45, 18.406], [8.674, 10.243, 18.323], [2.472, 8.475, 24.014], [9.088, 8.472, 22.543], [3.839, 4.975, 22.538], [3.663, 1.473, 20.449], [8.844, 5.001, 20.402], [6.345, 4.937, 20.101], [-0.446, 5.192, 18.572], [-0.3, 6.722, 22.256], [9.26, 10.088, 14.587], [7.295, 4.343, 15.496], [0.722, 9.874, 18.918], [-0.301, 3.223, 22.258], [5.016, 1.516, 18.382], [6.267, 3.297, 18.188], [5.036, 3.902, 13.954], [0.032, 8.472, 24.068], [1.176, 10.221, 23.642], [9.088, 4.972, 22.544], [6.204, 8.498, 20.161], [7.721, 8.475, 24.017], [7.721, 1.473, 24.015], [5.929, 6.762, 18.361], [7.332, 10.189, 19.905], [3.839, 1.476, 22.54], [-0.444, 1.275, 18.653], [4.95, 10.225, 22.252], [1.167, 1.686, 19.813], [7.672, 6.726, 22.058], [9.146, 3.23, 18.456], [1.996, 10.25, 16.256], [2.484, 6.302, 15.959], [6.791, 6.159, 13.67], [3.655, 3.162, 18.423], [6.007, 10.118, 18.195], [3.49, 10.484, 18.363], [10.218, 3.321, 10.511], [5.12, 1.696, 16.341], [1.21, 8.281, 14.407], [7.872, 3.263, 12.254], [1.193, 4.713, 19.688], [5.684, 3.461, 15.566], [3.138, 8.118, 12.762], [6.373, 9.904, 15.326], [1.521, 1.934, 12.242], [9.535, 3.182, 15.529], [0.813, 9.113, 11.871], [0.309, 5.063, 16.802], [9.6, 8.382, 14.778]]}, "run_times": ["melt and quench of 2 cells with the learned potential PET-MAD, 64 runs (163 atoms): 2,901 to 10,385 s each on 4 vCPUs (AMD EPYC, Intel Xeon).", "r²SCAN relaxation, 127 runs (163 atoms): 127 to 1,508 s each on 16 vCPUs (AMD EPYC, Intel Xeon).", "HSE06 single point, 4 runs (163 atoms): 476 to 915 s each on 16 vCPUs (AMD EPYC, Intel Xeon)."]}